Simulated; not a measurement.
{"formula": "MgIn5Ga2", "space_group": "I4/mmm", "property": "Bader charges", "method": {"name": "r²SCAN, with Bader's analysis of the density", "program": "our DFT code", "known_error": "In our tests on over 100 crystals, our DFT code's and VASP's mean charges of an element differed by 0.01 e in the median, and by about 0.3 e at most, in perchlorates, where our DFT code's match a calculation with all the electrons."}, "notes": ["Sites are numbered by element in the order of the structure's list, and are given only where an element's atoms differ by 0.05 e or more.", "A Bader charge is not an oxidation state: in a salt it's usually smaller, and in an alloy it also counts how the atoms share the space.", "Our own script averages the atoms' charges, and gives any maximum of the density on a bond between two like atoms of a non-metal or metalloid to those atoms.", "Electrons between the atoms, as in an electride, count as an atom's unless the density has a maximum there."], "caution": "The crystal's structure or ground state is in some doubt; see the notes after the results.", "values": {"mean_charges_e": {"Mg": 1.44, "In": -0.24, "Ga": -0.13}, "charges_of_unlike_sites_e": {"In1": -0.39, "In2": -0.2}, "mean_basin_volumes_Å3": {"Mg": 8.3, "In": 27.4, "Ga": 22.5}}, "structure": {"cell": {"a": 7.872, "c": 6.149}, "sites": [["Mg", "2a", 0, 0, 0], ["In", "2b", 0, 0, 0.5], ["In", "8f", 0.25, 0.25, 0.25], ["Ga", "4c", 0, 0.5, 0]], "relaxed_in": "r²SCAN", "starting_structure": "a calculated one from the Alexandria database"}, "ground_state": {"method": "r²SCAN", "program": "our DFT code", "energy_above_hull_meV_per_atom": 114, "magnetic_order": "none"}, "notes_on_the_results": {"notes": ["The remaining notes are on the crystal's structure and ground state.", "The crystal's relaxation moved far from the starting structure."]}, "run_times": {"this_property": ["Our DFT code, r²SCAN single point with Bader charges (8 atoms, 8×8×8 k-mesh): 18 s on 4 vCPUs (AMD EPYC)."]}}